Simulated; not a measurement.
{"formula": "K4CaUSi4O14", "space_group": "P-4n2", "property": "phonon spectrum", "method": {"name": "harmonic phonons by finite displacements in r²SCAN", "program": "Our DFT code for the forces and phonopy 4.13 for the interpolation, with our own scripts for the force constants and sums", "known_error": "In our tests of r²SCAN, 11 of 136 crystals with a measured structure had an imaginary mode, and in 7 crystals whose lowest mode was at 20i to 73i cm⁻¹, VASP's lay within 9 cm⁻¹ of it."}, "notes": ["The force constants are from frozen waves at 6 distinct wavevectors, on a superlattice that is at least 16 Å across.", "The LO–TO splitting is from Born charges and ε∞ found by perturbation theory in our DFT code with r²SCAN.", "The optical frequencies at Γ are without the shift of the longitudinal modes.", "The zone's boundary is listed only where a wave doubles the cell.", "The dispersion's lines are in the reciprocal axes of the conventional cell, and run from Γ up to the wave that doubles the primitive cell. A point with * is interpolated, which is least sure for the lowest branches, and can make a real mode imaginary. At ζ = 0 the longitudinal modes have their shift for that direction. Only the lowest and the highest modes are listed, and … stands for the rest.", "A negative frequency is an imaginary one.", "The vibrations are calculated without spin–orbit coupling, which can shift them with such heavy atoms.", "The remaining notes are on the crystal's structure and ground state.", "Where empty 5f levels set the gap, that in r²SCAN can be far narrower than a hybrid functional's, and we haven't tested it against measurement.", "With spin–orbit coupling a gap in r²SCAN is usually too narrow, so it needn't be nearer the real one than the gap without."], "caution": "Some of these results are doubtful; see the notes after them.", "values": {"has_imaginary_modes": true, "most_imaginary_frequency_cm-1": -70, "most_imaginary_at": "M", "highest_frequency_cm-1": 1134, "optical_frequencies_at_gamma_cm-1": [-62, -62, -46, -46, -34, 23, 25, 25, 49, 50, 50, 59, 59, 67, 69, 72, 72, 80, 84, 91, 92, 92, 94, 98, 98, 98, 99, 101, 108, 108, 113, 113, 113, 125, 125, 128, 130, 130, 131, 137, 137, 141, 145, 149, 152, 152, 165, 165, 165, 198, 198, 200, 202, 212, 212, 221, 221, 236, 236, 240, 242, 242, 251, 251, 258, 261, 261, 263, 265, 267, 277, 277, 285, 290, 290, 306, 319, 321, 321, 321, 344, 344, 348, 351, 354, 367, 367, 416, 416, 420, 420, 447, 447, 448, 448, 453, 456, 459, 459, 491, 491, 499, 502, 528, 528, 599, 605, 638, 638, 649, 652, 740, 751, 751, 764, 813, 817, 875, 875, 889, 892, 892, 935, 988, 988, 997, 1020, 1026, 1026, 1038, 1038, 1040, 1056, 1056, 1066, 1080, 1088, 1088, 1088, 1088, 1110], "highest_longitudinal_frequency_at_gamma_cm-1": 1134, "frequencies_at_zone_boundary_cm-1": {"M": [-70, -70, -50, -50, -27, -27, -11, -11, 51, 51, 63, 63, 64, 64, 69, 69, 70, 70, 78, 78, 82, 82, 82, 82, 91, 91, 96, 96, 102, 102, 102, 102, 117, 117, 118, 118, 123, 123, 128, 128, 130, 130, 144, 144, 151, 151, 161, 161, 170, 170, 178, 178, 192, 192, 211, 211, 212, 212, 220, 220, 222, 222, 225, 225, 249, 249, 254, 254, 254, 254, 268, 268, 270, 270, 280, 280, 296, 296, 321, 321, 327, 327, 340, 340, 346, 346, 348, 348, 367, 367, 420, 420, 422, 422, 441, 441, 451, 451, 458, 458, 463, 463, 485, 485, 505, 505, 522, 522, 606, 606, 640, 640, 652, 652, 747, 747, 751, 751, 814, 814, 872, 872, 900, 900, 955, 955, 981, 981, 988, 988, 1037, 1037, 1046, 1046, 1059, 1059, 1067, 1067, 1075, 1075, 1084, 1084, 1122, 1122], "R": [-63, -63, -37, -37, -29, -29, 14, 14, 36, 36, 46, 46, 65, 65, 71, 71, 73, 73, 82, 82, 89, 89, 91, 91, 98, 98, 102, 102, 106, 106, 110, 110, 114, 114, 115, 115, 118, 118, 124, 124, 127, 127, 137, 137, 145, 145, 151, 151, 170, 170, 175, 175, 196, 196, 199, 199, 202, 202, 215, 215, 229, 229, 237, 237, 252, 252, 257, 257, 260, 260, 264, 264, 274, 274, 291, 291, 297, 297, 303, 303, 325, 325, 332, 332, 336, 336, 351, 351, 363, 363, 419, 419, 423, 423, 447, 447, 456, 456, 460, 460, 465, 465, 493, 493, 513, 513, 530, 530, 598, 598, 633, 633, 664, 664, 734, 734, 735, 735, 840, 840, 880, 880, 891, 891, 935, 935, 988, 988, 995, 995, 1036, 1036, 1042, 1042, 1047, 1047, 1070, 1070, 1075, 1075, 1101, 1101, 1118, 1118], "Z": [-62, -62, -42, -42, -5, -5, 21, 21, 44, 44, 47, 47, 52, 52, 58, 58, 68, 68, 72, 72, 94, 94, 95, 95, 96, 96, 104, 104, 105, 105, 106, 106, 113, 113, 118, 118, 122, 122, 124, 124, 130, 130, 137, 137, 142, 142, 150, 150, 154, 154, 158, 158, 196, 196, 201, 201, 216, 216, 224, 224, 237, 237, 243, 243, 246, 246, 250, 250, 263, 263, 265, 265, 266, 266, 281, 281, 301, 301, 307, 307, 324, 324, 335, 335, 337, 337, 353, 353, 360, 360, 416, 416, 422, 422, 447, 447, 454, 454, 456, 456, 463, 463, 499, 499, 523, 523, 524, 524, 597, 597, 633, 633, 664, 664, 735, 735, 742, 742, 849, 849, 875, 875, 892, 892, 920, 920, 988, 988, 1011, 1011, 1024, 1024, 1038, 1038, 1052, 1052, 1054, 1054, 1094, 1094, 1095, 1095, 1119, 1119], "A": [-57, -57, -57, -54, -49, -21, -21, 50, 50, 50, 52, 57, 65, 72, 72, 73, 77, 77, 77, 84, 84, 86, 91, 91, 92, 98, 98, 98, 99, 99, 107, 114, 116, 118, 118, 120, 121, 121, 123, 128, 128, 130, 135, 140, 152, 152, 160, 160, 160, 176, 176, 176, 186, 188, 207, 207, 208, 215, 223, 223, 226, 228, 228, 233, 239, 240, 247, 247, 251, 251, 261, 273, 278, 278, 285, 291, 304, 304, 305, 305, 324, 324, 334, 335, 336, 336, 353, 353, 358, 368, 421, 421, 421, 424, 449, 450, 450, 452, 453, 463, 464, 464, 490, 495, 510, 523, 525, 525, 600, 600, 634, 634, 663, 663, 730, 733, 734, 734, 839, 839, 864, 883, 902, 902, 947, 947, 975, 988, 988, 991, 1037, 1037, 1043, 1046, 1046, 1059, 1066, 1066, 1071, 1095, 1096, 1098, 1098, 1130], "X": [-53, -53, -50, -50, -37, -37, -8, -8, 24, 24, 48, 48, 51, 51, 59, 59, 70, 70, 79, 79, 83, 83, 93, 93, 96, 96, 102, 102, 104, 104, 108, 108, 110, 110, 114, 114, 124, 124, 126, 126, 131, 131, 137, 137, 146, 146, 160, 160, 171, 171, 179, 179, 195, 195, 196, 196, 202, 202, 216, 216, 224, 224, 242, 242, 251, 251, 259, 259, 263, 263, 270, 270, 273, 273, 286, 286, 291, 291, 312, 312, 324, 324, 332, 332, 346, 346, 354, 354, 367, 367, 419, 419, 421, 421, 445, 445, 447, 447, 459, 459, 473, 473, 488, 488, 503, 503, 522, 522, 604, 604, 639, 639, 651, 651, 746, 746, 754, 754, 814, 814, 880, 880, 890, 890, 943, 943, 988, 988, 995, 995, 1034, 1034, 1040, 1040, 1058, 1058, 1071, 1071, 1082, 1082, 1084, 1084, 1117, 1117]}, "dispersion_cm-1": {"(ζ, 0, 0)": {"ζ = 0": [-62, -61, -46, -40, -34, 0, 0, 0, 23, 25, 25, 49, 50, 51, 59, 64, 67, "…", 1087, 1088, 1089, 1110, 1117], "ζ = 1/4*": [-57, -57, -47, -45, -36, -32, -12, -4, 23, 32, 39, 48, 53, 57, 60, "…", 1081, 1085, 1085, 1087, 1113, 1118], "ζ = 1/2": [-53, -53, -50, -50, -37, -37, -8, -8, 24, 24, 48, 48, 51, 51, 59, 59, 70, 70, 79, 79, 83, 83, 93, 93, 96, 96, 102, 102, 104, 104, "…", 1058, 1058, 1071, 1071, 1082, 1082, 1084, 1084, 1117, 1117]}, "(ζ, ζ, 0)": {"ζ = 0": [-62, -61, -46, -40, -34, 0, 0, 0, 23, 25, 25, 49, 50, 51, 59, 64, 67, "…", 1087, 1088, 1089, 1110, 1117], "ζ = 1/4*": [-67, -61, -54, -44, -32, -31, -16, -13, 32, 38, 45, 55, 60, 62, 65, "…", 1081, 1083, 1086, 1116, 1120], "ζ = 1/2": [-70, -70, -50, -50, -27, -27, -11, -11, 51, 51, 63, 63, 64, 64, 69, 69, 70, 70, 78, 78, 82, 82, 82, 82, 91, 91, 96, 96, 101, 101, "…", 1059, 1059, 1067, 1067, 1075, 1075, 1084, 1084, 1122, 1122]}, "(0, 0, ζ)": {"ζ = 0": [-62, -62, -46, -46, -25, 0, 0, 0, 23, 25, 25, 49, 50, 50, 59, 59, 68, 69, 73, 73, 80, 84, 91, "…", 1087, 1088, 1089, 1089, 1110, 1134], "ζ = 1/4*": [-62, -62, -44, -44, -21, 8, 8, 32, 35, 35, 43, 52, 52, 55, 57, 57, 64, 67, 72, 72, 73, 93, "…", 1089, 1092, 1092, 1093, 1109, 1130], "ζ = 1/2": [-62, -62, -42, -42, -5, -5, 21, 21, 44, 44, 47, 47, 52, 52, 58, 58, 68, 68, 72, 72, 94, 94, 95, 95, 96, 96, 104, 104, 105, 105, "…", 1052, 1052, 1054, 1054, 1094, 1094, 1095, 1095, 1119, 1119]}}, "density_of_states": {"bin_width_cm-1": 100, "percent_of_modes": [14, 20, 16, 8, 10, 3, 4, 3, 4, 4, 9, 1], "percent_imaginary": 4.6}, "mean_frequency_cm-1": null, "zero_point_energy_meV_per_atom": null, "vibrational_entropy_J_per_K_mol_atoms": null, "isochoric_heat_capacity_J_per_K_mol_atoms": null}, "structure": {"cell": {"a": 9.398, "c": 8.333}, "sites": [["K", "4f", 0.1559, 0.3441, 0.25], ["K", "4g", 0.2887, 0.7887, 0.25], ["Ca", "2a", 0, 0, 0], ["U", "2b", 0, 0, 0.5], ["Si", "8i", 0.117, 0.6189, 0.5531], ["O", "4e", 0, 0, 0.2786], ["O", "4f", 0.3854, 0.1146, 0.25], ["O", "4h", 0, 0.5, 0.0086], ["O", "8i", 0.0523, 0.77, 0.4932], ["O", "8i", 0.0867, 0.7692, 0.018]], "relaxed_in": "r²SCAN", "starting_structure": "a calculated one from the Materials Project"}, "ground_state": {"method": "r²SCAN", "program": "our DFT code", "energy_above_hull_meV_per_atom": 0, "magnetic_order": "none"}, "notes_on_the_results": {"notes": ["There are imaginary modes at 6 of the 6 wavevectors that were calculated. The lowest calculated mode is 70i cm⁻¹ at M. It has 89% of its kinetic energy on O. O moves furthest. So the crystal would distort at 0 K, unless zero-point motion prevents it. Heat can make such a structure stable, which harmonic phonons can't show.", "The sums over the modes don't count as values, since they need every mode to be real. With every imaginary mode, which is 4.6% of all, taken as a real one of the same size, the sums over the zone give a mean frequency of 393 cm⁻¹, a zero-point energy of 73.0 meV per atom, and at 298 K an entropy of 24.4 and a heat capacity of 18.2 J/(K·mol of atoms). The lowest gap in the spectrum runs from 369 to 416 cm⁻¹.", "The remaining notes are on the crystal's structure and ground state.", "The ground state's band edges weren't searched for again with spin–orbit coupling, so its gap with that may be too wide."]}, "run_times": {"this_property": ["Our DFT code, r²SCAN single point, 172 runs: from 19 s (48 atoms, 32 k-points) to 3.4 min (96 atoms, 16 k-points) on 16 vCPUs, summing to 2.8 h.", "Our DFT code, r²SCAN DFPT permittivity and Born charges with their ground state (48 atoms, 24 k-points, 96-point k-mesh for the field's response in a reduced basis): 2.0 min on one H100 GPU.", "phonopy, phonon spectrum and thermal properties from given force constants (48 atoms): 8 s on 4 vCPUs (AMD EPYC).", "phonopy, phonon density of states from given force constants (48 atoms): 3 s on 4 vCPUs (AMD EPYC).", "phonopy, phonon dispersion from given force constants (48 atoms): 2 s on 4 vCPUs (AMD EPYC).", "Together these used 45 vCPU-hours and 2.0 min of an H100."]}}